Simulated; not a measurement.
{"material": "Nb2B3", "space_group": "Cmcm (63)", "method": "Plane-wave PAW DFT in our DFT code, on a perfect, fully ordered crystal, which may really be disordered, or stable only at another pressure or temperature. The main method, r²SCAN, relaxed it at 0 K within its space group, and searched its primitive cell for a lower electronic or magnetic state. Its Fermi surface is in r²SCAN, PBEsol, LAK (the meta-GGA of Lebeda, Aschebrock and Kümmel), HSE06 and r²SCAN with spin–orbit coupling, all from that structure and any moments, with no further search. Spin–orbit coupling is left out unless it's named. The interpolated bands were cut into sheets at a row of energies, for a thermal mean at 295 K, and Chambers's formula was summed over the electrons' semiclassical orbits on them, without magnetic breakdown. Except in any section on phonons, the scattering isn't calculated. Every state is assumed to have either the same mean free path λ or the same relaxation time, whose size then cancels from the weak-field Hall coefficient. In r²SCAN with spin–orbit coupling the sheets are the program's coarser ones, since the run with the usual ones failed. The Hall tensors for assumed scattering in r²SCAN with spin–orbit coupling, at 295 K, and any bands' parts of them, come instead from further runs, in which our own code summed the weak-field limit of Chambers's formula over the sheets' triangles, with no orbits. Those sheets were cut at the usual accuracy.", "definitions": "The Hall tensor R is that of E = (R B) × J, and is negative for electrons. Its mean is a third of its trace. The Hall density is 1/|eR|, from that mean, and counts the carriers only for a single round pocket. ρλ is the resistivity times an equal path, and its mean is that of the mean conductivity. The Hall mobility is the size of the mean R over the mean resistivity, so in an anisotropic metal it mixes directions. It's left out where the anisotropy is extreme, or puts it above the mobility for every choice of axes. The ballistic conductance is per area of the named plane. x lies along a, y in the plane of a and b, and z at right angles to both.", "tests": "Our tests, as shares of a Hall tensor's largest component (or of 0.5e-10 m³/C, if that is more), for assumed scattering: in the main method, finer meshes and sheets moved about 4,000 metals' tensors at 0 K by a median 0.3%, about one in 100 by over 10%, and the worst by 56%. Our own sum over the triangles stands in for the orbits where the usual sheets failed, where ρλ differs over tenfold between directions, or where the tensors at 0 and 295 K lie very far apart. In PBEsol, VASP with BoltzTraP2 repeated 131 cells of up to 8 atoms within a median 2.5% for equal paths and 5% for equal times, though a tenth were over about 20% off, and the worst 73%. The finer settings moved the mean transverse magnetoresistance at 100 T nm by a median 0.3% of itself and up to 20%, where it's over 0.001%. HSE06's k-mesh is twice as coarse as the others', and neither it nor the phonons' meshes were tested.", "lab_check": "Our Hall coefficients missed their lab check, which was fixed beforehand for equal paths. In 15 nonmagnetic compounds at room temperature, two of them silicides and none an aluminide, the main method's differed from the measured ones by a median 59%, with one sign wrong, and 5 of 14 elements' signs were wrong too. For equal times the compounds' differed by 57%, with no sign wrong. With the phonons' own scattering they differed by 39%, with no sign wrong, in the 14 that gave a value. Most of the measurements are of films or were read off figures, and three doubtful ones were left out. Other studies of three of our worst misses, which we looked for only afterwards, differ from those used by up to tenfold and lie nearer to ours, so these figures may overstate our errors up to twofold.", "series": ["The B–Nb system: Hall coefficients"], "doubts": ["Some of these results are doubtful; see the notes after them."], "with_the_phonons'_scattering": "Its phonons weren't calculated, so its stability is unchecked too.", "Hall_coefficient_at_295_K_for_assumed_scattering_1e-10_m3_C": {"r²SCAN": {"equal_mean_free_paths": {"field along a": -0.502, "field along b": -0.111, "field along c": -0.752, "mean": -0.455}, "equal_relaxation_times": {"field along a": -0.941, "field along b": -0.692, "field along c": -2.34, "mean": -1.32}}, "PBEsol": {"equal_mean_free_paths": {"field along a": -0.444, "field along b": -0.148, "field along c": -0.826, "mean": -0.472}, "equal_relaxation_times": {"field along a": -0.995, "field along b": -0.701, "field along c": -2.37, "mean": -1.36}}, "LAK": {"equal_mean_free_paths": {"field along a": -0.598, "field along b": -0.111, "field along c": -0.752, "mean": -0.487}, "equal_relaxation_times": {"field along a": -0.938, "field along b": -0.691, "field along c": -2.32, "mean": -1.32}}, "HSE06": {"equal_mean_free_paths": {"field along a": -0.521, "field along b": -0.15, "field along c": -0.811, "mean": -0.494}, "equal_relaxation_times": {"field along a": -0.98, "field along b": -0.751, "field along c": -2.33, "mean": -1.35}}, "r²SCAN with spin–orbit coupling": {"equal_mean_free_paths": {"field along a": -0.564, "field along b": -0.115, "field along c": -0.769, "mean": -0.483}, "equal_relaxation_times": {"field along a": -1.08, "field along b": -0.668, "field along c": -2.4, "mean": -1.39}}}, "its_mean_for_equal_paths": {"sign": "All 5 methods with a value have it negative, though they share that assumption.", "range_across_methods_1e-10_m3_C": 0.039, "as_percent_of_their_mean_size": 8.2}, "from_that_mean": {"r²SCAN": {"sign": "as of electrons", "Hall_density_1e22_per_cm3": 13.7, "Hall_density_per_atom": 1.38, "Hall_mobility_for_each_nm_of_path_cm2_V_s": 0.421}, "PBEsol": {"sign": "as of electrons", "Hall_density_1e22_per_cm3": 13.2, "Hall_density_per_atom": 1.33, "Hall_mobility_for_each_nm_of_path_cm2_V_s": 0.441}, "LAK": {"sign": "as of electrons", "Hall_density_1e22_per_cm3": 12.8, "Hall_density_per_atom": 1.29, "Hall_mobility_for_each_nm_of_path_cm2_V_s": 0.45}, "HSE06": {"sign": "as of electrons", "Hall_density_1e22_per_cm3": 12.6, "Hall_density_per_atom": 1.27, "Hall_mobility_for_each_nm_of_path_cm2_V_s": 0.451}, "r²SCAN with spin–orbit coupling": {"sign": "as of electrons", "Hall_density_1e22_per_cm3": 12.9, "Hall_density_per_atom": 1.3, "Hall_mobility_for_each_nm_of_path_cm2_V_s": 0.445}}, "by_band_in_r²SCAN_for_equal_paths": {"about": "The bands near the Fermi level, upwards in energy, but for those with next to no part. Two that a screw axis sticks together on a face of the zone count as one.", "bands": [{"percent_of_the_conductivity": 5.9, "part_of_the_mean_Hall_coefficient_1e-10_m3_C": 0.199}, {"percent_of_the_conductivity": 83.5, "part_of_the_mean_Hall_coefficient_1e-10_m3_C": 1.07}, {"percent_of_the_conductivity": 10.6, "part_of_the_mean_Hall_coefficient_1e-10_m3_C": -1.72}]}, "magnetoresistance": {"about": "The rise of the resistivity in a field, in % and to no finer than 0.001, for equal paths. It depends only on the field times the path. A mean is over fields and currents along x, y and z. These values have no lab check.", "transverse_mean": {"r²SCAN": {"100 T nm": 2.1, "1000 T nm": 50.0}, "PBEsol": {"100 T nm": 2.2, "1000 T nm": 50.0}, "LAK": {"100 T nm": 2.1, "1000 T nm": 50.0}, "HSE06": {"100 T nm": 2.0, "1000 T nm": 49.0}, "r²SCAN with spin–orbit coupling": {"100 T nm": 2.1, "1000 T nm": 51.0}}, "longitudinal_mean": {"r²SCAN": {"100 T nm": 1.0, "1000 T nm": 19.0}, "PBEsol": {"100 T nm": 1.0, "1000 T nm": 19.0}, "LAK": {"100 T nm": 1.0, "1000 T nm": 19.0}, "HSE06": {"100 T nm": 0.95, "1000 T nm": 18.0}, "r²SCAN with spin–orbit coupling": {"100 T nm": 0.96, "1000 T nm": 18.0}}, "in_r²SCAN_at_100_T_nm": {"field along x": {"current along x": 1.0, "current along y": 2.9, "current along z": 1.8}, "field along y": {"current along x": 2.5, "current along y": 1.2, "current along z": 1.5}, "field along z": {"current along x": 1.3, "current along y": 2.9, "current along z": 0.78}}}, "Fermi_surface": {"r²SCAN": {"rho_lambda_1e-16_ohm_m2": {"along a": 10.8, "along b": 14.5, "along c": 8.59, "mean": 10.8}, "mean_speed_1e5_m_s": 7.06, "ballistic_conductance_1e15_S_m2": {"(001)": 0.81, "(100)": 0.712, "(010)": 0.561, "(110)": 0.709, "(101)": 0.733, "(011)": 0.807, "(111)": 0.731}}, "PBEsol": {"rho_lambda_1e-16_ohm_m2": {"along a": 11.0, "along b": 14.2, "along c": 8.47, "mean": 10.7}, "mean_speed_1e5_m_s": 6.74, "ballistic_conductance_1e15_S_m2": {"(001)": 0.82, "(100)": 0.709, "(010)": 0.57, "(110)": 0.706, "(101)": 0.736, "(011)": 0.817, "(111)": 0.733}}, "LAK": {"rho_lambda_1e-16_ohm_m2": {"along a": 10.7, "along b": 14.7, "along c": 8.66, "mean": 10.8}, "mean_speed_1e5_m_s": 7.11, "ballistic_conductance_1e15_S_m2": {"(001)": 0.806, "(100)": 0.718, "(010)": 0.555, "(110)": 0.715, "(101)": 0.734, "(011)": 0.803, "(111)": 0.731}}, "HSE06": {"rho_lambda_1e-16_ohm_m2": {"along a": 10.8, "along b": 14.9, "along c": 8.72, "mean": 10.9}, "mean_speed_1e5_m_s": 7.86, "ballistic_conductance_1e15_S_m2": {"(001)": 0.799, "(100)": 0.707, "(010)": 0.548, "(110)": 0.704, "(101)": 0.727, "(011)": 0.795, "(111)": 0.724}}, "r²SCAN with spin–orbit coupling": {"rho_lambda_1e-16_ohm_m2": {"along a": 10.8, "along b": 14.6, "along c": 8.63, "mean": 10.8}, "mean_speed_1e5_m_s": 6.99, "ballistic_conductance_1e15_S_m2": {"(001)": 0.805, "(100)": 0.709, "(010)": 0.555, "(110)": 0.706, "(101)": 0.731, "(011)": 0.803, "(111)": 0.728}}}, "at_0_K": {"Hall_coefficient_1e-10_m3_C": {"r²SCAN": {"equal_mean_free_paths": {"field along a": -0.712, "field along b": -0.25, "field along c": -0.907, "mean": -0.623}, "equal_relaxation_times": {"field along a": -0.943, "field along b": -0.733, "field along c": -2.38, "mean": -1.35}}}, "largest_change_of_a_component_with_finer_meshes_and_sheets_in_r²SCAN": {"equal_mean_free_paths": {"1e-10_m3_C": 0.017, "percent_of_the_largest_component": 1.9}, "equal_relaxation_times": {"1e-10_m3_C": 0.008, "percent_of_the_largest_component": 0.4}}}, "copper_calculated_likewise": {"Hall_coefficient_at_295_K_1e-10_m3_C": {"with_the_phonons'_scattering": {"r²SCAN": -0.399, "PBEsol": -0.389, "RPBE": -0.477}, "equal_mean_free_paths": {"r²SCAN": -0.357, "PBEsol": -0.358, "LAK": -0.35, "HSE06": -0.375}, "equal_relaxation_times": {"r²SCAN": -0.452, "PBEsol": -0.453, "LAK": -0.444, "HSE06": -0.472}}, "transverse_magnetoresistance_at_100_T_nm_percent": {"r²SCAN": 0.027, "PBEsol": 0.027, "LAK": 0.027, "HSE06": 0.028}}, "structure_in_r²SCAN": {"conventional_cell": {"lengths_A": [3.3084, 19.4911, 3.1277], "angles_deg": [90.0, 90.0, 90.0]}, "primitive_vectors_A": [[1.6542, -9.7455, 0.0], [1.6542, 9.7455, 0.0], [0.0, 0.0, 3.1277]], "fractional_sites": [["Nb", 0.9311, 0.0689, 0.25], ["Nb", 0.0689, 0.9311, 0.75], ["Nb", 0.2025, 0.7975, 0.25], ["Nb", 0.7975, 0.2025, 0.75], ["B", 0.6156, 0.3844, 0.25], ["B", 0.3844, 0.6156, 0.75], ["B", 0.5229, 0.4771, 0.25], ["B", 0.4771, 0.5229, 0.75], ["B", 0.3349, 0.6651, 0.25], ["B", 0.6651, 0.3349, 0.75]]}, "notes_on_the_results": {"doubts": ["In HSE06 the program warned of a possible lower state, with a gap or unpaired spins, though true metals can get that warning too. None was searched for.", "In r²SCAN its bands' parts of the mean Hall coefficient for equal paths nearly cancel, so unequal scattering could change even its sign."]}, "run_times": ["r²SCAN relaxation of the crystal, with a search for lower electronic states, in our DFT code (10 atoms): 980 s on 32 vCPUs (Intel Xeon).", "r²SCAN Fermi sheets at 295 K, with their orbits in a magnetic field, in our DFT code (10 atoms): 421 s on 16 vCPUs (Intel Xeon).", "r²SCAN Fermi sheets at 0 K, with their orbits in a magnetic field, in our DFT code, 2 runs (10 atoms): 46 to 84 s each on 16 vCPUs (AMD EPYC).", "PBEsol Fermi sheets at 295 K, with their orbits in a magnetic field, in our DFT code (10 atoms): 274 s on 16 vCPUs (AMD EPYC).", "LAK Fermi sheets at 295 K, with their orbits in a magnetic field, in our DFT code (10 atoms): 292 s on 16 vCPUs (Intel Xeon).", "HSE06 Fermi sheets at 295 K, with their orbits in a magnetic field, in our DFT code (10 atoms): 418 s on 16 vCPUs (AMD EPYC 9755).", "r²SCAN with spin–orbit coupling Fermi sheets at 295 K, with their orbits in a magnetic field, in our DFT code, in which at least one calculation stopped for want of memory: 688 s on 16 vCPUs (Intel Xeon).", "r²SCAN with spin–orbit coupling Fermi sheets at 295 K, with their orbits in a magnetic field, in our DFT code (10 atoms): 162 s on 16 vCPUs (Intel Xeon).", "r²SCAN with spin–orbit coupling Fermi sheets at 295 K, for the sum over their triangles, in our DFT code, 2 runs (10 atoms): 228 to 795 s each on 16 vCPUs (AMD EPYC, Intel Xeon)."]}